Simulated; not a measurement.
{"formula": "Pd4Bi3", "space_group": "I4/mmm", "property": "plasma frequency and Fermi velocity", "method": {"name": "r²SCAN", "program": "The DFT code and BoltzTraP2 26.3.1", "known_error": "In our tests on 28 metals, its plasma frequencies missed the measured ones by 13% in the median and were mostly too high, most of all in the magnets Fe and FeSn, at 1.7 and 2.6 times the measured."}, "notes": ["BoltzTraP2 interpolated the bands from 1003 irreducible k-points. The sums over the Fermi surface are at 300 K, without spin–orbit coupling. The plasma frequency is Drude's, unscreened. All electrons are taken to have one mean free path λ, which isn't calculated. Correlations that make electrons heavier are left out."], "structure": {"cell": {"a": 3.567, "c": 22.155}, "sites": [["Pd", "4e", 0, 0, 0.2832], ["Pd", "4e", 0, 0, 0.4218], ["Bi", "2a", 0, 0, 0], ["Bi", "4e", 0, 0, 0.1541]], "relaxed_in": "r²SCAN", "starting_structure": "a calculated one from the Alexandria database"}, "values": {"plasma_frequency_eV": 5.31, "rms_fermi_velocity_1e5_m_per_s": 8.87, "resistivity_times_mean_free_path_1e-16_ohm_m2": 16.1, "lowest_plasma_frequency_eV": 4.66, "highest_plasma_frequency_eV": 5.61, "resistivity_times_mean_free_path_along_best_axis_1e-16_ohm_m2": 14.7, "resistivity_times_mean_free_path_along_worst_axis_1e-16_ohm_m2": 20.0}, "ground_state": {"method": "r²SCAN", "program": "dft", "energy_above_hull_meV_per_atom": 85, "magnetic_order": "none"}, "notes_on_the_results": {"notes": ["The plasma frequency is 5.61 eV in the ab plane and 4.66 along c, with a root mean square of 5.31. On their own k-mesh, these sums have 0.28 states per eV and atom at the Fermi level.", "The resistivity times λ is 14.7 × 10⁻¹⁶ Ω m² in the ab plane and 20.0 along c, with a harmonic mean of 16.1."]}, "run_times": {"this_property": ["r²SCAN single point with band energies, 2 runs (7 atoms, 324 k-points): 18 s (bands at 72 k-points) and 24 s (bands at 157 k-points) on 4 vCPUs (AMD EPYC).", "r²SCAN single point with band energies, 5 runs (7 atoms, 324 k-points): from 14 s (bands at 320 k-points) to 20 s (bands at 1,003 k-points) on 16 vCPUs (AMD EPYC), summing to 80 s.", "BoltzTraP2, band interpolation and Boltzmann transport, 4 runs (7 atoms, 5 bands): from 15 s (72 irreducible k-points) to 26 s (1,003 irreducible k-points) on 4 vCPUs (AMD EPYC), summing to 76 s.", "Together these used 29 vCPU-minutes."]}}